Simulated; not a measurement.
{"formula": "La9Sn3N2", "space_group": "P-3m1", "property": "magnetic ground state among collinear orders", "method": {"name": "r²SCAN", "program": "dft", "known_error": "On metals with no moment on V to Ni or in an f shell in our tests, it told rightly whether a magnet has a net moment or is an antiferromagnet in 4 of 7, gave moments to 7 of 18 that have no magnetic order, and made weak magnets' moments several times too large. Its competing phases and elements may have used any of our builds. Put on one zero, their energies agreed within 0.13 meV per atom in nine of ten, but about one magnetic run in fifty ended in another state."}, "notes": ["The moments are spins alone, and a site's is that within a sphere whose radius is about 0.4 of its atom's shortest bond.", "A label such as La2 counts that element's sites, in the structure's order.", "The values with spin–orbit coupling rest on a further run, with no atom moved and the spins started along c. All the others leave it out.", "The polarisation is averaged over about 0.1 eV.", "r²SCAN can give a metal moments that are too large, or that the real one lacks, and can choose the wrong order."], "caution": "Some of these results are doubtful; see the notes after them.", "structure": {"cell": {"a": 7.23, "c": 8.835}, "sites": [["La", "3e", 0.5, 0, 0], ["La", "6i", 0.1714, 0.8286, 0.331], ["Sn", "1a", 0, 0, 0], ["Sn", "2d", "1/3", "2/3", 0.6656], ["N", "2d", "1/3", "2/3", 0.1678]], "relaxed_in": "r²SCAN", "starting_structure": "a calculated one from the Alexandria database"}, "values": {"magnetic_order": "ferromagnetic", "kind_of_order_is_decided_in_this_method": true, "net_moment_μB_per_formula_unit": 3.02, "magnetisation_T": 0.088, "site_moments_μB": {"La2": 0.12, "N": 0.05}, "spin_polarisation_at_fermi_level_percent": 12, "with_spin_orbit": {"net_spin_moment_μB_per_formula_unit": 3.17}, "without_it_on_the_same_k_points": {"net_spin_moment_μB_per_formula_unit": 3.17}, "list_of_orders": [{"order": "parallel spins", "energy_meV_per_magnetic_atom": 0}, {"order": "no moments", "energy_meV_per_magnetic_atom": 25}]}, "ground_state": {"method": "r²SCAN", "program": "dft", "energy_above_hull_meV_per_atom": 46}, "notes_on_the_results": {"notes": ["By their coarse meshes of k-points, the list's energies can be several meV off.", "This is the lowest state found from eight collinear starts. The list's distances and energies, per magnetic atom, are from rougher runs with fewer k-points, on the structure relaxed from parallel spins. With the two compared states relaxed and with the full k-points, the best other state lies 23 meV per magnetic atom higher. Most of the moment lies outside the spheres of the atoms that count as magnetic, so these energies aren't couplings between those atoms' spins. The atoms that count as magnetic here are 2/3 of the La."]}}